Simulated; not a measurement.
{"formula": "CuGaI3Cl", "space_group": "P1", "property": "band gap", "method": {"name": "HSE06, without phonons or spin–orbit coupling, but for the values that name the coupling", "program": "dft", "known_error": "In our tests on 80 compounds of Cu or Ag, HSE06 missed the measured gap by 0.35 eV on average, and was usually too narrow."}, "notes": ["The change that spin–orbit coupling makes to the gap is from HSE06 made self-consistent with it.", "Coordinates of k are in the reciprocal axes of the conventional cell.", "The remaining notes are on the crystal's structure and ground state.", "r²SCAN binds monovalent Cu in halides too weakly against divalent Cu and the metal, by 0.3 to 0.5 eV for each Cu atom in our tests against measurement. So it makes the real CuCl, CuBr and CuI unstable, and halides with less Cu too stable."], "structure": {"cell": {"a": 5.875, "b": 6.075, "c": 6.917, "alpha": 64.12, "beta": 65.94, "gamma": 89.56}, "sites": [["Cu", "1a", 0, 0, 0], ["Ga", "1a", 0.7654, 0.2469, 0.5137], ["I", "1a", 0.1458, 0.1389, 0.2426], ["I", "1a", 0.3926, 0.8694, 0.7634], ["I", "1a", 0.6235, 0.6208, 0.2643], ["Cl", "1a", 0.8738, 0.3303, 0.753]], "relaxed_in": "r²SCAN+rVV10", "starting_structure": "a calculated one from the Open Quantum Materials Database"}, "values": {"band_gap_eV": 3.15, "gap_type": "direct", "valence_top_at": "zone-boundary point k = (0.5, 0.5, 0.5)", "conduction_bottom_at": "zone-boundary point k = (0.5, 0.5, 0.5)", "least_direct_gap_eV": 3.15, "band_gap_with_spin_orbit_eV": 2.97, "gap_type_with_spin_orbit": "indirect, but nearly direct", "least_direct_gap_with_spin_orbit_eV": 2.98}, "ground_state": {"method": "r²SCAN+rVV10", "program": "dft", "energy_above_hull_meV_per_atom": 14, "band_gap_eV": 2.15, "band_gap_with_spin_orbit_eV": 2.05, "magnetic_order": "none"}, "run_times": {"this_property": ["HSE06 single point (6 atoms, 4×4×4 k-mesh): 31 s on 16 vCPUs (Intel Xeon).", "HSE06 single point with band energies (6 atoms, 3×3×3 k-mesh, bands at 1 k-point): 10 s on 16 vCPUs (Intel Xeon).", "HSE06+SOC single point with band energies (6 atoms, 3×3×3 k-mesh, bands at 1 k-point): 61 s on 16 vCPUs (Intel Xeon).", "Together these used 27 vCPU-minutes."]}}